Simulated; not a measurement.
{"formula": "LaCoN3", "space_group": "P-1", "property": "Bader charges", "method": {"name": "r²SCAN, with Bader's analysis of the density", "program": "our DFT code", "known_error": "In our tests on over 100 crystals, our DFT code's and VASP's mean charges of an element differed by 0.01 e in the median, and by about 0.3 e at most, in perchlorates, where our DFT code's match a calculation with all the electrons."}, "notes": ["Sites are numbered by element in the order of the structure's list, and are given only where an element's atoms differ by 0.05 e or more.", "A Bader charge is not an oxidation state: in a salt it's usually smaller, and in an alloy it also counts how the atoms share the space.", "Our own script averages the atoms' charges, and gives any maximum of the density on a bond between two like atoms of a non-metal or metalloid to those atoms.", "The remaining notes are on the crystal's structure and ground state.", "r²SCAN puts the magnetic metals Cr, Fe and Co too low in energy beside many of their compounds, so this crystal's energy above the hull may be too high."], "caution": "The crystal's structure or ground state is in some doubt; see the notes after the results.", "structure": {"cell": {"a": 4.356, "b": 5.389, "c": 6.375, "alpha": 73.1, "beta": 75.31, "gamma": 76.19}, "sites": [["La", "2i", 0.2322, 0.3191, 0.2375], ["Co", "2i", 0.1637, 0.1007, 0.8487], ["N", "2i", 0.1659, 0.7422, 0.9506], ["N", "2i", 0.2565, 0.7438, 0.4241], ["N", "2i", 0.4812, 0.2127, 0.6702]], "relaxed_in": "r²SCAN", "starting_structure": "a calculated one from the Alexandria database"}, "values": {"mean_charges_e": {"La": 1.92, "Co": 0.64, "N": -0.86}, "charges_of_unlike_sites_e": {"N1": -1.45, "N2": -0.52, "N3": -0.59}, "mean_basin_volumes_Å3": {"La": 19.6, "Co": 11.8, "N": 12.2}}, "ground_state": {"method": "r²SCAN", "program": "our DFT code", "energy_above_hull_meV_per_atom": 38, "magnetic_order": "none"}, "notes_on_the_results": {"notes": ["The remaining notes are on the crystal's structure and ground state.", "The crystal's relaxation moved far from the starting structure.", "In r²SCAN, a gap as narrow as this crystal's is often half the real one, or less."]}, "run_times": {"this_property": ["Our DFT code, r²SCAN single point with Bader charges (10 atoms, 294 k-points): 13 s on 16 vCPUs (AMD EPYC)."]}}